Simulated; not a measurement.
{"material": "amorphous SiO₂/largely crystalline HfO₂ with an oxide layer of Te, at 10.9×10¹⁴ cations/cm²", "family": "thinner and thicker dipole layers between amorphous silica and largely crystalline hafnia", "design": {"dopant": "Te", "codopant": null, "share": 50, "cations": 12}, "added_cations_1e14_per_cm2": {"Te": 10.88}, "method": "Learned potentials made this structure. NEP89 quenched the two films, and PET-MAD relaxed them, and then, with every mass set to 25 u, melted the middle of the stack at 5000 K, held it at 3200 K for 4.5 ps, cooled it to 1400 K in 9 ps and then to 100 K, and relaxed it. r²SCAN in our DFT code at 500 eV (PAW, Γ point, dipole correction) then relaxed it for up to 12 steps, towards 0.12 eV/Å. Atoms tagged 0 stayed where the potentials put them, and those tagged 2 moved as one body. The undoped stacks' and crystalline oxides' values were calculated beforehand in our DFT code, with the same PAW files. A threshold shift is the vacuum step of a blank, which is the same stack with a layer of HfO₂, less this stack's. The blank's layer has as many cations as this one. What HSE06 adds to the blank is taken from a blank with eight. No cell was tested for whether bonds still join the silica to the hafnia.", "check_against_measurements": {"summary": "At these doses this method failed its check, on La, Al and Y. With 4 cations their shifts from the blank were 0.165 V off (root mean square), where predicting no shift gives 0.166, and with 12 they were 0.37 V off, against 0.29. From the stack with no layer, which wasn't the check's zero, they were 0.05 and 0.20 V off. At both doses the three came out in the measured order, and differences between them were 0.04 and 0.31 V off, against 0.26 and 0.47 for predicting none. The measured values were interpolated or scaled from other doses. The other elements, and the gap, thickness and energy, are unchecked.", "properties": {}}, "limits": "There is no silicon channel, gate metal or fixed charge, and the layer was put at the interface by hand. The potentials have no explicit long-range electrostatics. PET-MAD's energies favour large dipoles more than r²SCAN's do, so it probably exaggerates differences between layers. The slab's free faces can set its gap. The melt's height is fixed by an assumed volume for each oxide, which the added thickness mostly repeats.", "zero_of_the_shifts": "The blank only adds HfO₂ to HfO₂, which should shift nothing, yet its vacuum step lies 0.41 ± 0.05 V from that of the stack with no layer, for an unknown cause. So the zero of these shifts is unsure by about that much, and those from the blank were mostly more negative than the measured ones.", "cells": 128, "threshold_shift_V": {"mean": -0.941, "standard_error": 0.08}, "added_thickness_angstrom": {"mean": 5.379, "standard_error": 0.027}, "slab_gap_r2SCAN_plus_HSE06_opening_eV": {"mean": 3.629, "standard_error": 0.051}, "energy_per_cation_from_crystalline_oxide_eV": {"mean": -0.047, "standard_error": 0.023}, "single_cells_shifts_V": [-0.54, 0.51, -1.03, 0.94, -0.69, -0.86, -2.23, -1.22, -1.33, -0.9, 0.47, -1.52, -0.23, -1.03, -0.34, -1.69, -1.02, -0.01, -1.2, -2.6, -1.09, -1.89, 0.25, -2.53, -2.68, -0.81, -0.73, -1.1, -1.61, -0.96, -3.33, -0.99, 0.02, -1.34, -0.49, -1.52, -2.25, -0.81, -1.43, -0.74, -0.3, -0.95, 0.74, -0.96, -2.37, -2.7, -0.25, -0.54, -0.49, -0.82, -1.42, -1.04, -2.36, -0.76, 0.21, -1.15, -0.92, -1.56, -1.75, 0.11, -1.08, -1.79, -0.92, -0.35, -0.54, -1.22, -2.39, -1.57, -0.18, -0.92, -1.18, -0.8, -0.75, -1.15, -2.17, -0.92, -0.91, -1.52, -1.01, -0.01, -1.27, -0.35, 0.25, -0.87, -1.2, -0.55, 0.05, -0.82, -0.8, -1.55, -3.23, 0.02, 0.45, -1.87, -1.74, -1.17, -2.17, -1.57, -1.28, -1.52, -0.01, -1.13, 0.45, -1.42, -1.57, -1.24, 1.67, -0.72, 1.78, -0.11, -0.51, -1.36, -2.34, 0.04, -0.86, -0.04, -0.78, -2.11, -0.93, -1.84, 0.99, 0.99, -0.55, -0.99, -0.99, -1.9, -0.39, -0.24], "report": "Means over 128 cells, each ± its standard error. Learned potentials melted, quenched and relaxed them, and r²SCAN relaxed their middles further.\nThreshold shift from the blank: −0.94 ± 0.08 V. Single cells scatter by 0.91 V, with quartiles of −1.52, −0.96 and −0.46 V.\nThat is a dipole of −0.23 ± 0.02 D for each added cation, counted positive where the hafnia's side is positive.\nFrom the stack with no layer, the shift would be −0.53 ± 0.08 V. At this dose that zero came nearer the measurements, on the three elements that were compared.\nFormal ionic charges on the same atoms, with no electronic screening, would give −9.66 ± 0.81 V from the blank.\nIn 4 of the cells, HSE06 at fixed atoms moves the shift by −0.06 ± 0.03 V. That isn't included.\nNo measured shift was compared for Te.\nTe: effective coordination number 3.3, with Te–O bonds of 1.93 Å. Of its oxygens, 26% also bind Si and 45% Hf. Its depths have a standard deviation of 2.5 Å.\nAgainst the stack with no layer, Si–O–Si bridges change by −0.7 ± 0.2 a cell, and oxygens on just one Si by +1.7 ± 0.4. Against the blank, whose HfO₂ itself opens about two bridges, they change by +1.7 ± 0.2 and −3.1 ± 0.4.\nCells with an O–O bond: 1.\nThickness added to the stack with no layer: +5.38 ± 0.03 Å. The melt was held 5.20 Å taller, by an assumed 47.8 Å³ for each added cation with its oxygen, so this thickness mostly repeats an input.\nGap of the whole slab: 3.63 ± 0.05 eV, against 5.10 in the blank. It is r²SCAN's mean of 2.79 eV, plus the 0.84 eV that HSE06 adds in 4 of the cells.\nIn r²SCAN the highest filled state lies 84% on O, 12% on Te, with 28% in the two unmelted outer layers. In r²SCAN the lowest empty state lies 52% on Te, 44% on O, with 1% in the two unmelted outer layers. A state's shares are as our DFT code divides it among the atoms, and another division would give other shares.\nEnergy to take in a cation from TeO₂ (space group 61, relaxed in r²SCAN in VASP): −0.05 ± 0.02 eV. It includes what the fast quench leaves in the glass.\nThe blank's layer has as many cations as this one. What HSE06 adds to the blank is taken from a blank with eight. No cell was tested for whether bonds still join the silica to the hafnia.\nr²SCAN's root mean square force on the melted atoms was 0.33 eV/Å before it relaxed them. The largest force left in a cell has a median of 0.12 eV/Å, and is at most 1.73.", "run_times": ["melt and quench of 2 cells with the learned potential PET-MAD, 64 runs (180 atoms): 2,871 to 10,060 s each on 4 vCPUs (AMD EPYC, Intel Xeon).", "r²SCAN relaxation in our DFT code, 128 runs (180 atoms): 181 to 1,734 s each on 16 vCPUs (AMD EPYC, Intel Xeon).", "HSE06 single point in our DFT code, 4 runs (180 atoms): 1,315 to 2,470 s each on 16 vCPUs (Intel Xeon)."]}